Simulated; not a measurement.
{"formula": "Na3Tl(TeO3)2", "space_group": "P-3", "property": "spin–orbit splittings at the band edges", "method": {"name": "r²SCAN with spin–orbit coupling", "program": "dft", "known_error": "In our tests on 11 semiconductors with no atom heavier than tellurium, r²SCAN's split-off energies were typically 5% under the measured ones (in Carrier and Wei, arXiv:cond-mat/0403409), while its gaps are usually too narrow, and its spin splittings have had only one test against measurement (Sakano et al., arXiv:1205.3005)."}, "notes": ["The bands, and so the gap, were made self-consistent with spin–orbit coupling, with no atom moved.", "The crystal has an inversion, which with time reversal keeps every level twofold, so no band's spins are split.", "Coordinates of k are in the reciprocal axes of the conventional cell.", "The remaining notes are on the crystal's structure and ground state.", "The gap in r²SCAN is typically 20 to 30% too narrow, by our tests."], "values": {"r²SCAN_gap_without_the_coupling_eV": 2.99, "r²SCAN_gap_with_the_coupling_eV": 2.91, "valence_top_at": "near k = (0.33, 0.33, 0.21)", "conduction_bottom_at": "L", "valence_spin_splitting_meV": 0, "valence_spin_splitting_coefficient_α_eV_Å": 0, "conduction_spin_splitting_meV": 0, "conduction_spin_splitting_coefficient_α_eV_Å": 0}, "structure": {"cell": {"a": 5.841, "c": 7.031}, "sites": [["Na", "1a", 0, 0, 0], ["Na", "2d", "1/3", "2/3", 0.1084], ["Tl", "1b", 0, 0, 0.5], ["Te", "2d", "1/3", "2/3", 0.674], ["O", "6g", 0.0674, 0.372, 0.798]], "relaxed_in": "r²SCAN", "starting_structure": "a calculated one, made by putting other elements into a structure from the Materials Project or the Crystallography Open Database and relaxing it with the learned potential PET-OMat"}, "ground_state": {"method": "r²SCAN", "program": "dft", "energy_above_hull_meV_per_atom": 54, "magnetic_order": "none"}, "notes_on_the_results": {"notes": ["Without the coupling, neither edge is a threefold level that lies clear of the other bands, so no split-off energy is given."]}, "run_times": {"this_property": ["r²SCAN+SOC single point with band energies (12 atoms, 4×4×4 k-mesh, with a search for the band edges over many further k-points): 12 s on 16 vCPUs (Intel Xeon)."]}}